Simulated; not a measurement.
{"film": "amorphous In–Ga oxide (In:Ga = 3:1)", "defect": "one added H", "series": "Added H atoms in amorphous In–Ga oxide (In:Ga = 3:1), from site to site", "method": "Plane-wave PAW DFT in our DFT code, at the one k-point (¼, ¼, ¼) and at the film's own fixed lattice. r²SCAN found the structures, with the middle of a smooth cutoff at 330 eV in the searches and then at 540 eV. HSE06, DD-PBE0 and HISS are single points at those structures, at 510 eV. DD-PBE0 has 1/ε∞ = 0.255 of exact exchange, by the film's calculated ε∞, and HISS is a double range-separated hybrid. An even number of electrons was relaxed without spin, and then tested for a lower magnetic state in r²SCAN, but in the hybrids only at saddles with a narrow gap. \"HSE06, relaxed\" is no single point, but has each structure converged again in HSE06. At each charge DFT relaxed starting structures about the site, and for a full shell that stayed there a learned potential proposed more. The lowest form at the site was taken, which needn't be the lowest in the cell. Where hops were searched, it then settled, step by step, into any lower minimum that it reaches with its electrons kept, either over less than 0.2 eV or, if that minimum is no hop away, by a way no higher than its lowest hop. Values are for the settled form unless they say otherwise. H was searched throughout one sphere, of radius 3.5 Å about an O, so its forms lie at different places. At +1 it's a hydroxyl. At −1 it was searched as H⁻ on metal, and separately as a hydroxyl beside two electrons that metals trap within 4.2 Å of the H, and a level takes the lower of those in each method unless it says otherwise. That second search mostly began by drawing two metals together as the O between them made way. It had no learned potential, hops or settling, so how fast its form arises is unknown, and charge 0 wasn't started from it. A hop moves an O or H by over 1.5 Å to another site, or changes what an H is bonded to. It keeps any trapped electrons at every minimum and saddle on its way, and in r²SCAN has a barrier back of at least 0.15 eV. Its barrier is r²SCAN's highest saddle over the start, with no zero-point energy or correction for images. Where it has several, those within 0.1 eV of that one were tested too, and some lower ones, as where its prefactor is large. Its rate adds the waiting time over any of them that lengthens the wait by a quarter or more in some method. An untested one may still be the slowest. A rate is along that one way, and counts no time in any minimum but the start. A hop's end may fall further. A single hop may be undone, so these aren't the activation energies of diffusion. Climbing-image nudged elastic bands (NEBs) ran towards the likeliest neighbouring minima. A saddle was sought at each hump, and any that converged was relaxed down both sides, until saddles, or NEBs with no hump, joined the two ends, or a few rounds had run. The lowest hops found are given, with each sort of end in turn. Rates are from harmonic transition-state theory with quantum modes and no thermal expansion, times Skodje and Truhlar's tunnelling factor for a parabolic barrier. A prefactor is one saddle's rate divided by exp(−barrier/kT), so it includes the zero-point energy, which the barrier leaves out. Every method's rate has r²SCAN's prefactor, in which any other mode within 15 cm⁻¹ of zero counts as 15. The modes are the whole cell's, at the lower cutoff. Structures and charges are r²SCAN's. In, Ga and Zn count as bonded to O within 2.65, 2.35 and 2.5 Å, and to H within 2.45, 2.2 and 2.25. A bond to O is broken or made if it passes that by 0.15 Å on both sides. Coordinates are in Å from the O, the vacant site, the H or the middle of two H.", "film's_making": "The film is modelled by 8 cubic, periodic and stoichiometric cells of 180 atoms, with no surface and no hydrogen of their own. A learned potential cooled each from a melt, at 10 K/ps from 1,900 to 700 K, at no pressure. r²SCAN relaxed the cells to zero pressure, though a cube keeps a shear stress of about 1 GPa, and aged them: it put a vacancy (neutral, and +2) or a proton at each O, or a hydride beside each metal atom, relaxed, undid that and relaxed again, and kept any form that was over 0.04 eV lower with no O–O or metal–metal bond. A wider search can still find lower ones. A sputtered or ALD film isn't made so, and its structure may differ.", "known_errors": "At 34 sites r²SCAN's search was repeated with twice the effort and another seed. Of their 50 lowest barriers, 37 stayed within 0.05 eV. The rest moved by a median of 24%, and three several-fold, mostly as the defect began in another form. At the full cutoff and with opposite finite differences, 12 hops' r²SCAN prefactors moved by 0.08 of a decade (root mean square; 20%), but the harmonic approximation itself wasn't tested. Converged again in cells eight times as large, in r²SCAN at the lower cutoff, 61 barriers moved by 0.10 eV (root mean square; 12% of their mean), and most where the defect rearranges the film widely. Nine more had saddles whose filled level lay over r²SCAN's conduction edge or within 0.3 eV of it, and at least four of those ionised. Even with their electrons kept at the defect, the nine fell by 25% on average (17% in HSE06 at those structures), and two by over 75%. At the same structures, 31 r²SCAN barriers differed in VASP by 0.05 eV (root mean square; 6%). Against the RPA at the same structures, 36 barriers of defects with H were on average 12% lower in r²SCAN, and 7 to 8% in HSE06 and DD-PBE0, while HISS's scattered by 12%. For 24 of bare vacancies, the root mean square difference was 5% in HSE06 and DD-PBE0, 10% in r²SCAN and 14% in HISS. ", "lab_check": "We found no measurement of single hops in a film, or of H⁻'s, so only H⁺'s long-range diffusion was tested. For H⁺ in crystalline In₂O₃, HSE06's diffusivity at 450 °C was 6 times the measured one, within our bar of 30 times, but its activation energy was 44% (0.21 eV) too high, which misses our bar of 25%. In amorphous InGaZnO₄, HSE06's diffusivity (a geometric mean of eight cells) was off from four measured ones by a factor of 12 (from the logarithms' root mean square), within the bar of 30, being about 12 times too low at 100 °C and 19 times too high at 400. Its activation energy was 54% (0.44 eV) over the slope through those four, which misses the bar of 25%, and the other methods' were 46 to 68% over. The search was widened after the first comparison, in which HSE06 had a factor of 14 and 61%. The four are from one study, by way of a later paper's figure, of films rich in H whose ratio we took to be 1:1:1, and don't lie on one line: deuterium's slope up to 200 °C is 0.89 eV, and H's from 300 °C is 1.29. In crystalline ZnO, where we set no bar as measured slopes disagree, HSE06's diffusivity at 300 °C was about 85 times two measured ones, which traps may lower. Models of films' anneals and transistors' drift that were built on like calculations have missed their tests against measurements.", "cell": {"atoms": "In54 Ga18 O108", "side_Å": 13.26, "film's_density_g/cm³": 6.51}, "site": "cell 4, site 122, an O that was chosen at random, apart from its cell's others", "charges": [{"charge": "+1", "start": {"hydrogen_is": "a hydroxyl", "hydrogen": [{"nearest_O_Å": 1.003, "next_O_Å": 1.68, "between_those_O_Å": 2.67, "nearest_O's_metals": "In at 2.13 Å (6 O), In at 2.27 Å (6 O), In at 2.30 Å (6 O)", "Bader_charge_e": 0.63}]}, "search": "40 relaxations at neighbouring places, 43 NEBs and 59 saddles", "hops": [{"hop": "the proton moves to another O", "saddles_on_the_way": 2, "H_moves_Å": [1.68], "film's_change": {"furthest_move": "O by 0.42 Å", "bonds_broken": "1 Ga–O"}, "saddle": {"its_unstable_mode_moves_most": "H", "hydrogen": [{"nearest_O_Å": 1.14, "next_O_Å": 1.39, "between_those_O_Å": 2.52, "nearest_O's_metals": "Ga at 1.91 Å (4 O), In at 2.21 Å (5 O), In at 2.33 Å (6 O)", "Bader_charge_e": 0.62}], "atoms_within_3.5_Å_of_the_moving_H_xyz": "H 0.00 0.00 0.00; O -0.51 0.82 0.61; O 0.85 -0.85 -0.69; Ga -0.15 2.46 -0.30; O -1.45 0.18 -2.10; O -1.58 -1.99 0.49; In 0.71 0.65 2.43; O 1.22 1.82 -1.50; In 0.72 -0.01 -2.64; O 2.47 0.13 1.34; In 0.10 -2.79 -0.51; In -2.57 -1.31 -1.16; Ga 2.66 -1.62 0.67; In 2.80 1.76 0.10; In -2.50 1.48 1.64; O 1.18 2.99 0.90; O -0.30 -1.01 3.30", "imaginary_wavenumber_cm⁻¹": 643}, "end": {"hydrogen_is": "a hydroxyl", "hydrogen": [{"nearest_O_Å": 0.983, "next_O_Å": 1.92, "between_those_O_Å": 2.9, "nearest_O's_metals": "In at 2.11 Å (6 O), In at 2.16 Å (6 O)", "Bader_charge_e": 0.61}]}, "end_over_the_start_eV": {"r²SCAN": 0.02, "HSE06": -0.02, "DD-PBE0": -0.03, "HISS": -0.15, "HSE06, relaxed": -0.03}, "barrier_eV": {"r²SCAN": 0.57, "HSE06": 0.61, "DD-PBE0": 0.61, "HISS": 0.65, "HSE06, relaxed": 0.6}, "barrier's_range_across_methods": {"eV": 0.08, "percent_of_their_mean": 14}, "repeats": [{"method": "Exact exchange with RPA correlation in our DFT code, on r²SCAN's orbitals, with a screening cutoff of 200 eV and at the same k-point and structures. The program warns of so coarse a mesh, but in one InGaZnO₄ cell a 2×2×2 one moved a level and two barriers by under 0.01 eV (about 1% of a barrier).", "barrier_eV": 0.66}], "zero-point_change_eV": -0.12, "rates": {"100 °C": {"prefactor_THz": 970.0, "log10_of_the_rate_per_second": {"r²SCAN": 7.3, "HSE06": 6.7, "DD-PBE0": 6.7, "HISS": 6.2, "HSE06, relaxed": 6.9}, "range_in_decades": 1.1, "H's_rate_over_D's": 3.3}, "250 °C": {"prefactor_THz": 360.0, "log10_of_the_rate_per_second": {"r²SCAN": 9.1, "HSE06": 8.7, "DD-PBE0": 8.6, "HISS": 8.3, "HSE06, relaxed": 8.8}, "range_in_decades": 0.8, "H's_rate_over_D's": 2.3}, "400 °C": {"prefactor_THz": 220.0, "log10_of_the_rate_per_second": {"r²SCAN": 10.1, "HSE06": 9.8, "DD-PBE0": 9.7, "HISS": 9.5, "HSE06, relaxed": 9.8}, "range_in_decades": 0.6, "H's_rate_over_D's": 1.9}}}, {"hop": "the proton moves to another O", "saddles_on_the_way": 2, "H_moves_Å": [2.15], "film's_change": {"furthest_move": "Ga by 0.52 Å", "move_over_0.5_Å": "1 Ga", "bonds_made": "1 In–O"}, "saddle": {"its_unstable_mode_moves_most": "H", "hydrogen": [{"nearest_O_Å": 1.201, "next_O_Å": 1.29, "between_those_O_Å": 2.49, "nearest_O's_metals": "In at 2.19 Å (6 O), In at 2.19 Å (5 O), In at 2.35 Å (6 O)", "Bader_charge_e": 0.62}], "atoms_within_3.5_Å_of_the_moving_H_xyz": "H 0.00 0.00 0.00; O -0.24 -0.42 -1.10; O 0.31 0.47 1.16; Ga 0.89 2.18 0.52; In -1.47 -2.09 -0.39; O -0.26 2.54 -0.91; In 2.00 -0.51 -1.79; O 2.32 1.38 -0.72; O -0.32 -2.55 1.22; In -1.46 0.93 2.31; O 2.42 -1.64 -0.11; O -2.64 1.37 0.65; In -1.22 0.31 -2.91; Ga -2.07 2.53 -0.62; In 1.74 0.13 2.99", "imaginary_wavenumber_cm⁻¹": 1001}, "end": {"hydrogen_is": "a hydroxyl", "hydrogen": [{"nearest_O_Å": 0.99, "next_O_Å": 1.84, "between_those_O_Å": 2.81, "nearest_O's_metals": "In at 2.18 Å (5 O), In at 2.23 Å (6 O), In at 2.44 Å (6 O)", "Bader_charge_e": 0.62}]}, "end_over_the_start_eV": {"r²SCAN": 0.62, "HSE06": 0.65, "DD-PBE0": 0.66, "HISS": 0.69, "HSE06, relaxed": 0.65}, "barrier_eV": {"r²SCAN": 0.78, "HSE06": 0.93, "DD-PBE0": 0.94, "HISS": 1.13, "HSE06, relaxed": 0.93}, "barrier's_range_across_methods": {"eV": 0.35, "percent_of_their_mean": 37}, "zero-point_change_eV": -0.16, "rates": {"100 °C": {"prefactor_THz": 1200.0, "log10_of_the_rate_per_second": {"r²SCAN": 4.6, "HSE06": 2.6, "DD-PBE0": 2.4, "HISS": -0.2, "HSE06, relaxed": 2.5}, "range_in_decades": 4.8, "H's_rate_over_D's": 2.9}, "250 °C": {"prefactor_THz": 410.0, "log10_of_the_rate_per_second": {"r²SCAN": 7.1, "HSE06": 5.7, "DD-PBE0": 5.6, "HISS": 3.7, "HSE06, relaxed": 5.6}, "range_in_decades": 3.4, "H's_rate_over_D's": 2.3}, "400 °C": {"prefactor_THz": 240.0, "log10_of_the_rate_per_second": {"r²SCAN": 8.6, "HSE06": 7.4, "DD-PBE0": 7.3, "HISS": 5.9, "HSE06, relaxed": 7.4}, "range_in_decades": 2.6, "H's_rate_over_D's": 2.0}}}, {"hop": "the proton moves to another O", "saddles_on_the_way": 4, "at_the_highest": "H turns on its O", "H_moves_Å": [3.55], "film's_change": {"furthest_move": "In by 1.48 Å", "move_over_0.5_Å": "1 In and 1 Ga", "bonds_broken": "3 In–O and 1 Ga–O", "bonds_made": "2 In–O and 1 Ga–O"}, "saddle": {"its_unstable_mode_moves_most": "H", "hydrogen": [{"nearest_O_Å": 0.99, "next_O_Å": 1.81, "between_those_O_Å": 2.71, "nearest_O's_metals": "In at 2.17 Å (6 O), In at 2.26 Å (6 O), In at 2.37 Å (6 O)", "Bader_charge_e": 0.62}], "atoms_within_3.5_Å_of_the_moving_H_xyz": "H 0.00 0.00 0.00; O -0.37 0.76 -0.52; O 0.28 -0.78 1.61; In -1.24 0.77 1.68; In 1.23 0.04 -1.95; O 0.91 -1.96 -1.21; O 2.63 -0.24 -0.29; O 0.62 1.96 2.21; O -2.97 -0.24 0.93; Ga -0.01 -2.61 1.75; In -1.26 2.55 -1.35; O -0.41 -0.57 -3.22; Ga 2.50 -2.15 -0.15; In 1.60 0.26 3.03; O -2.02 2.62 0.98; O -3.00 -0.77 -1.59", "imaginary_wavenumber_cm⁻¹": 314}, "end": {"hydrogen_is": "a hydroxyl", "hydrogen": [{"nearest_O_Å": 0.983, "next_O_Å": 1.9, "between_those_O_Å": 2.85, "nearest_O's_metals": "In at 2.21 Å (5 O), In at 2.23 Å (6 O)", "Bader_charge_e": 0.6}]}, "end_over_the_start_eV": {"r²SCAN": -0.03, "HSE06": -0.03, "DD-PBE0": -0.04, "HISS": -0.1, "HSE06, relaxed": -0.03}, "barrier_eV": {"r²SCAN": 0.81, "HSE06": 0.84, "DD-PBE0": 0.83, "HISS": 0.77, "HSE06, relaxed": 0.83}, "barrier's_range_across_methods": {"eV": 0.07, "percent_of_their_mean": 9}, "zero-point_change_eV": -0.04, "rates": {"100 °C": {"prefactor_THz": 84.0, "log10_of_the_rate_per_second": {"r²SCAN": 3.0, "HSE06": 2.6, "DD-PBE0": 2.7, "HISS": 3.6, "HSE06, relaxed": 2.8}, "range_in_decades": 1.0, "H's_rate_over_D's": 1.6}, "250 °C": {"prefactor_THz": 75.0, "log10_of_the_rate_per_second": {"r²SCAN": 6.1, "HSE06": 5.8, "DD-PBE0": 5.8, "HISS": 6.5, "HSE06, relaxed": 5.9}, "range_in_decades": 0.7, "H's_rate_over_D's": 1.4}, "400 °C": {"prefactor_THz": 72.0, "log10_of_the_rate_per_second": {"r²SCAN": 7.8, "HSE06": 7.6, "DD-PBE0": 7.6, "HISS": 8.1, "HSE06, relaxed": 7.7}, "range_in_decades": 0.5, "H's_rate_over_D's": 1.4}}}]}, {"charge": "−1", "start": {"hydrogen_is": "H on metal", "hydrogen": [{"nearest_O_Å": 2.401, "its_metals": "In at 1.83 Å (4 O), In at 1.97 Å (4 O)", "Bader_charge_e": -0.45}]}, "search": "22 relaxations at neighbouring places, 16 NEBs and 21 saddles", "ionising": "It can give electrons to the conduction band, as it becomes a hydroxyl. In r²SCAN the lowest such way found has its top 0.34 eV over the start. That is only an upper bound, and has no rate, since the band lies well over its true edge at this k-point. That way is lower than any hop that was found at this charge, so in r²SCAN it would probably ionise first.", "hops": [{"hop": "H moves among the metals", "saddles_on_the_way": 3, "H_moves_Å": [3.7], "film's_change": {"furthest_move": "In by 0.95 Å", "move_over_0.5_Å": "2 In and 2 O", "bonds_broken": "2 In–O", "bonds_made": "3 In–O"}, "saddle": {"its_unstable_mode_moves_most": "H", "hydrogen": [{"nearest_O_Å": 1.849, "its_metals": "In at 1.69 Å (4 O), In at 2.17 Å (5 O)", "Bader_charge_e": -0.28}], "atoms_within_3.5_Å_of_the_moving_H_xyz": "H 0.00 0.00 0.00; In 0.20 1.63 -0.40; O -1.15 -1.44 0.17; In 0.76 -1.92 -0.66; O 1.61 1.24 1.38; O 2.39 -0.51 -1.00; O -1.72 1.33 -1.52; In -2.66 -0.53 -0.98; In 0.36 0.37 2.84; O -1.67 -0.15 2.77; O 1.24 -2.84 1.17; O -0.41 -2.16 -2.49; O -1.10 3.29 0.26", "imaginary_wavenumber_cm⁻¹": 223}, "end": {"hydrogen_is": "H on metal", "hydrogen": [{"nearest_O_Å": 2.462, "its_metals": "In at 1.81 Å (4 O), In at 2.21 Å (5 O)", "Bader_charge_e": -0.44}]}, "end_over_the_start_eV": {"r²SCAN": -0.48, "HSE06": -0.52, "DD-PBE0": -0.53, "HISS": -0.62, "HSE06, relaxed": -0.51}, "barrier_eV": {"r²SCAN": 0.39, "HSE06": 0.3, "DD-PBE0": 0.31, "HISS": 0.25, "HSE06, relaxed": 0.31}, "barrier's_range_across_methods": {"eV": 0.15, "percent_of_their_mean": 47}, "repeats": [{"method": "Exact exchange with RPA correlation in our DFT code, on r²SCAN's orbitals, with a screening cutoff of 200 eV and at the same k-point and structures. The program warns of so coarse a mesh, but in one InGaZnO₄ cell a 2×2×2 one moved a level and two barriers by under 0.01 eV (about 1% of a barrier).", "barrier_eV": 0.33}], "zero-point_change_eV": 0.0, "rates": {"100 °C": {"prefactor_THz": 2.1, "log10_of_the_rate_per_second": {"r²SCAN": 7.0, "HSE06": 8.2, "DD-PBE0": 8.2, "HISS": 9.0, "HSE06, relaxed": 8.1}, "range_in_decades": 2.0, "H's_rate_over_D's": 1.3}, "250 °C": {"prefactor_THz": 2.2, "log10_of_the_rate_per_second": {"r²SCAN": 8.6, "HSE06": 9.4, "DD-PBE0": 9.4, "HISS": 10.0, "HSE06, relaxed": 9.4}, "range_in_decades": 1.4, "H's_rate_over_D's": 1.3}, "400 °C": {"prefactor_THz": 2.3, "log10_of_the_rate_per_second": {"r²SCAN": 9.4, "HSE06": 10.1, "DD-PBE0": 10.1, "HISS": 10.5, "HSE06, relaxed": 10.0}, "range_in_decades": 1.1, "H's_rate_over_D's": 1.2}}}, {"hop": "H moves among the metals", "saddles_on_the_way": 3, "H_moves_Å": [4.55], "film's_change": {"furthest_move": "O by 1.67 Å", "move_over_0.5_Å": "5 O and 3 In", "bonds_broken": "5 In–O and 1 Ga–O", "bonds_made": "6 In–O"}, "saddle": {"its_unstable_mode_moves_most": "H", "hydrogen": [{"nearest_O_Å": 2.181, "its_metals": "In at 1.84 Å (5 O), In at 2.12 Å (5 O)", "Bader_charge_e": -0.41}], "atoms_within_3.5_Å_of_the_moving_H_xyz": "H 0.00 0.00 0.00; In -0.22 0.79 1.65; In 0.06 -1.43 -1.56; O -1.85 -0.81 -0.83; O 0.98 2.04 0.23; In -0.27 1.97 -1.47; O 1.34 0.35 -2.07; O 0.54 -2.43 0.23; O 0.43 -0.80 2.77; O -2.28 0.36 1.92; In 2.00 -1.66 1.66; In 2.91 1.10 -0.45; O 3.19 0.03 1.32", "imaginary_wavenumber_cm⁻¹": 263}, "end": {"hydrogen_is": "H on metal", "hydrogen": [{"nearest_O_Å": 2.434, "its_metals": "In at 1.83 Å (5 O), In at 2.12 Å (5 O)", "Bader_charge_e": -0.43}]}, "end_over_the_start_eV": {"r²SCAN": -0.11, "HSE06": -0.18, "DD-PBE0": -0.19, "HISS": -0.34, "HSE06, relaxed": -0.17}, "barrier_eV": {"r²SCAN": 0.72, "HSE06": 0.73, "DD-PBE0": 0.74, "HISS": 0.77, "HSE06, relaxed": 0.74}, "barrier's_range_across_methods": {"eV": 0.04, "percent_of_their_mean": 6}, "zero-point_change_eV": -0.04, "rates": {"100 °C": {"prefactor_THz": 10.0, "log10_of_the_rate_per_second": {"r²SCAN": 3.2, "HSE06": 3.1, "DD-PBE0": 3.1, "HISS": 2.6, "HSE06, relaxed": 3.1}, "range_in_decades": 0.6, "H's_rate_over_D's": 1.6}, "250 °C": {"prefactor_THz": 8.5, "log10_of_the_rate_per_second": {"r²SCAN": 6.0, "HSE06": 5.9, "DD-PBE0": 5.8, "HISS": 5.5, "HSE06, relaxed": 5.8}, "range_in_decades": 0.4, "H's_rate_over_D's": 1.4}, "400 °C": {"prefactor_THz": 7.8, "log10_of_the_rate_per_second": {"r²SCAN": 7.5, "HSE06": 7.4, "DD-PBE0": 7.4, "HISS": 7.1, "HSE06, relaxed": 7.4}, "range_in_decades": 0.3, "H's_rate_over_D's": 1.3}}}]}], "note_on_the_runs": "A run of rough relaxations has up to four, with the time of all and the steps of the longest.", "run_times": ["rough r²SCAN relaxations of a search, in our DFT code, 18 runs (181 atoms): 126 to 843 s each on 8 vCPUs (AMD EPYC, Intel Xeon).", "rough r²SCAN bands, with their saddles and descents, in our DFT code, 59 runs (181 atoms): 325 to 4,298 s each on 8 vCPUs (AMD EPYC, Intel Xeon).", "r²SCAN saddle search and single point, in our DFT code, 6 runs (181 atoms): 195 to 362 s each on 8 vCPUs (AMD EPYC, Intel Xeon).", "single points in HSE06, DD-PBE0, HISS, with the search for lower states, in our DFT code, 10 runs (181 atoms): 38 to 59 s each on one H200.", "HSE06 saddle search and single point, in our DFT code, 5 runs (181 atoms): 30 to 39 s each on one H200.", "r²SCAN relaxation and single point, in our DFT code, 5 runs (181 atoms): 159 to 260 s each on 8 vCPUs (AMD EPYC).", "HSE06 relaxation and single point, in our DFT code, 5 runs (181 atoms): 21 to 23 s each on one H200.", "the whole cell's rough r²SCAN force constants, by finite differences, in our DFT code, 7 runs (181 atoms): 204 to 231 s each on one H200.", "single point with r²SCAN, then the RPA, in our DFT code, 4 runs (181 atoms): 101 to 104 s each on one H200."]}